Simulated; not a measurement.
{"formula": "PbTa3(PO4)6", "space_group": "R3", "property": "refractive index and optical absorption", "method": {"name": "r²SCAN by independent particles, moved to HSE06's gap, without excitons, local fields, phonons or spin–orbit coupling", "program": "dft", "known_error": "We have no test on magnets, and in our tests on 54 other crystals with direct gaps over 1.2 eV, it missed the refractive index measured below the gap by 3% on average."}, "notes": ["In a magnet one shift for all transitions is crude, and those within an ion's own shell, which colour many such crystals, are missing. If p, d or f levels of Pb form a band edge, spin–orbit coupling mixes them, which can brighten a weak or forbidden transition, though not one that parity forbids.", "The onsets share the error of HSE06's gap. We have no test on such magnets, and in our tests on 44 magnetic insulators of 3d metals HSE06 missed the measured gap by 0.7 eV on average.", "Coordinates of k are in the reciprocal axes of the conventional cell.", "The remaining notes are on the crystal's structure and ground state.", "r²SCAN can choose the wrong magnetic order, or give one to a crystal that really has none."], "caution": "The crystal's structure or ground state is in some doubt; see the notes after the results.", "values": {"refractive_index_at_long_wavelengths": 1.79, "electronic_permittivity": 3.19, "refractive_index_at_589_nm": 1.84, "birefringence_at_long_wavelengths": 0.005, "birefringence_at_589_nm": 0.004, "abbe_number": null, "onset_of_direct_absorption_at_1_per_μm_eV": 3.29, "onset_above_band_gap_eV": 2.04, "onset_of_direct_absorption_at_10_per_μm_eV": 3.35, "direct_absorption_at_589_nm_per_μm": 0, "efficiency_of_an_ideal_solar_cell_0.5_μm_thick_by_direct_absorption_percent": 0.7}, "structure": {"cell": {"a": 8.687, "c": 22.566}, "sites": [["Pb", "3a", 0, 0, -0.0031], ["Ta", "3a", 0, 0, 0.2167], ["Ta", "3a", 0, 0, 0.5006], ["Ta", "3a", 0, 0, 0.7157], ["P", "9b", 0.0014, 0.7125, 0.1093], ["P", "9b", 0.0687, 0.3838, 0.2746], ["O", "9b", 0.0117, 0.1851, 0.2689], ["O", "9b", 0.0267, 0.8215, 0.4566], ["O", "9b", 0.0609, 0.8487, 0.7632], ["O", "9b", 0.0772, 0.8367, 0.0578], ["O", "9b", 0.1581, 0.6871, 0.8315], ["O", "9b", 0.1685, 0.4182, 0.6078], ["O", "9b", 0.1836, 0.47, 0.2197], ["O", "9b", 0.1874, 0.4593, 0.3302]], "relaxed_in": "r²SCAN", "starting_structure": "a guess, made by putting other elements into another crystal's structure, and relaxing or resizing it with learned potentials"}, "ground_state": {"method": "r²SCAN", "program": "dft", "energy_above_hull_meV_per_atom": 5, "magnetic_order": "ferromagnetic", "kind_of_order_is_decided_in_this_method": false}, "notes_on_the_results": {"notes": ["Every transition is moved up by 0.87 eV, which makes the least direct gap 3.29 eV, as in HSE06. The band gap in HSE06 is 1.25 eV, and without a phonon or the flip of a spin nothing is absorbed between the two.", "The transition across r²SCAN's least direct gap, at the zone-boundary point k = (0, 0.5, 1), is weak: its Kane energy 2|p|²/m is 0.10 eV, as a mean over polarisations (0.04 across c and 0.23 along c). That is summed over the 2 transitions within about 0.03 eV of the lowest. The first transition at that point whose mean Kane energy is 1 eV or more lies 2.47 eV higher. But absorption is strong just above that gap, so the transition across the least direct gap doesn't describe the edge.", "Up to 10 eV, the mean ε₂, smoothed by 0.1 eV, has peaks of 1.1 at 3.5 eV, 1.1 at 4.1 eV and 3.6 at 6.0 eV.", "The mean index rises by 0.0497 from 656 to 486 nm, for an Abbe number of 16.9, which doesn't count, since with the flip of a spin the crystal could absorb some of that light across its band gap.", "Sunlight (AM1.5G) offers 37.7 mA/cm² above the band gap of 1.25 eV, of which a film 500 nm thick on a mirror, with no reflection at its front, absorbs 0.8 by direct transitions. With only the radiative loss of a perfect absorber with that gap, a film's efficiency would be 0.7%.", "The remaining notes are on the crystal's structure and ground state.", "The magnetic order is undecided, since the lowest states are too close to rank with confidence. The spins lie 8.7 Å or more apart and hardly couple, so they would be paramagnetic at all but the lowest temperatures.", "The gap depends on the order: in r²SCAN and on the same k-points, another state, with opposed spins and no net moment, has a gap that is 0.05 eV wider.", "In r²SCAN, a gap as narrow as this crystal's is often half the real one, or less.", "By the formula's charges, its Pb has a partly filled s shell, so in the real crystal those ions may split into two valences, and have no moments. In our tests the lowest forms of BaBiO₃, SrBiO₃ and BiO₂ had two Bi sites and no moments."]}, "run_times": {"this_property": ["HSE06 single point with band energies (34 atoms, 16 k-points, bands at 3 k-points, spin-polarised): 3.4 min on 16 vCPUs (Intel Xeon).", "r²SCAN single point with independent-particle optics (34 atoms, 98 k-points, 233 bands, k·p interpolation between the k-points, spin-polarised): 2.5 min on 16 vCPUs (Intel Xeon).", "r²SCAN single point with independent-particle optics (34 atoms, 98 k-points, 1 k-point for the optics, 64 empty bands, spin-polarised): 2.5 min on 16 vCPUs (Intel Xeon).", "Together these used 2.2 vCPU-hours."]}}